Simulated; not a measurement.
{"formula": "Ti3VS4", "space_group": "P2/m", "property": "plasma frequency and Fermi velocity", "method": {"name": "r²SCAN", "program": "The DFT code and BoltzTraP2 26.3.1", "known_error": "In our tests on 28 metals, its plasma frequencies missed the measured ones by 13% in the median and were mostly too high, most of all in the magnets Fe and FeSn, at 1.7 and 2.6 times the measured."}, "notes": ["BoltzTraP2 interpolated the bands from 3374 irreducible k-points. The sums over the Fermi surface are at 300 K, without spin–orbit coupling. The plasma frequency is Drude's, unscreened. All electrons are taken to have one mean free path λ, which isn't calculated. Correlations that make electrons heavier are left out.", "These are the figures of the magnetic order that is given, and can change much with that order.", "The remaining notes are on the crystal's structure and ground state.", "Without a U, r²SCAN can turn an insulating sulfide or selenide with moments into a metal, as r²SCAN did GaV₄S₈ in our tests, though most such metals had no gap in HSE06 either.", "r²SCAN can give a metal moments that are too large, or that the real one lacks, and can choose the wrong order."], "caution": "The crystal's structure or ground state is in some doubt; see the notes after the results.", "structure": {"cell": {"a": 5.767, "b": 3.404, "c": 6.233, "beta": 89.96}, "sites": [["Ti", "1a", 0, 0, 0], ["Ti", "1c", 0, 0, 0.5], ["Ti", "1e", 0.5, 0.5, 0], ["V", "1h", 0.5, 0.5, 0.5], ["S", "2m", 0.3364, 0, 0.7478], ["S", "2n", 0.1665, 0.5, 0.2511]], "relaxed_in": "r²SCAN", "starting_structure": "a calculated one from the Alexandria database"}, "values": {"plasma_frequency_eV": 2.51, "rms_fermi_velocity_1e5_m_per_s": 2.56, "resistivity_times_mean_free_path_1e-16_ohm_m2": 21.6, "lowest_plasma_frequency_eV": 2.27, "highest_plasma_frequency_eV": 2.7, "resistivity_times_mean_free_path_along_best_axis_1e-16_ohm_m2": 18.6, "resistivity_times_mean_free_path_along_worst_axis_1e-16_ohm_m2": 26.4, "spin_polarisation_of_current_percent": -12}, "ground_state": {"method": "r²SCAN", "program": "dft", "energy_above_hull_meV_per_atom": 87, "magnetic_order": "ferrimagnetic", "kind_of_order_is_decided_in_this_method": false}, "notes_on_the_results": {"notes": ["The plasma frequency is 2.70 eV at 10° from the normal to the ab plane, 2.56 along b and 2.27 at 10° from a, with a root mean square of 2.51.", "The resistivity times λ is 18.6 × 10⁻¹⁶ Ω m² at 8° from the normal to the ab plane, 21.1 along b and 26.4 at 8° from a, with a harmonic mean of 21.6.", "The mean plasma frequency is 1.67 eV for the majority spin and 1.88 eV for the minority spin, which add in squares. In these sums the two spins have 0.27 and 0.29 states per eV and atom, with root-mean-square velocities of 2.45 and 2.66 × 10⁵ m/s. With one relaxation time, the current's spin polarisation is 12%, in favour of the minority spin.", "The remaining notes are on the crystal's structure and ground state.", "The magnetic order is undecided, since the lowest states are too close to rank with confidence."]}, "run_times": {"this_property": ["r²SCAN single point with band energies, 11 runs (8 atoms, 720 k-points, spin-polarised): from 16 s (bands at 320 k-points) to 26 s (bands at 843 k-points) on 16 vCPUs, summing to 4.0 min.", "BoltzTraP2, band interpolation and Boltzmann transport, 3 runs (8 atoms, 11 bands): from 4 s (456 irreducible k-points) to 9 s (1,216 irreducible k-points) on 4 vCPUs (AMD EPYC), summing to 18 s.", "BoltzTraP2, band interpolation and Boltzmann transport (8 atoms, 11 bands, 3,374 irreducible k-points): 31 s on 32 vCPUs (AMD EPYC).", "Together these used 82 vCPU-minutes."]}}